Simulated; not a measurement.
{"formula": "K2SrGeO4", "space_group": "I-4", "property": "electric field gradients and quadrupole couplings", "method": {"name": "r²SCAN", "program": "dft", "known_error": "In our tests on 74 crystals, 83 quadrupole couplings of various elements lay typically 10% from the measured ones, and within 25% four times in five, though small ones can be far off."}, "notes": ["The gradients are for atoms at rest. Vzz is the tensor's principal value of largest size. A coupling is the size of eQVzz/h, for the isotope's tabulated quadrupole moment Q (Stone, IAEA, INDC(NDS)-0833, 2021). A site's number counts its element's sites in the structure's order.", "The remaining notes are on the crystal's structure and ground state.", "The gap in r²SCAN is typically 20 to 30% too narrow, by our tests."], "structure": {"cell": {"a": 6.048, "c": 8.096}, "sites": [["K", "2a", 0, 0, 0], ["K", "2c", 0, 0.5, 0.25], ["Sr", "2b", 0, 0, 0.5], ["Ge", "2d", 0, 0.5, 0.75], ["O", "8g", 0.1591, 0.3089, 0.6345]], "relaxed_in": "r²SCAN", "starting_structure": "a calculated one from the Alexandria database"}, "values": {"sites": {"K1": {"Vzz_1e21_V_per_m2": 3.33, "asymmetry": 0.0, "Vzz_axis": "along c", "isotope": "39K", "quadrupole_coupling_size_MHz": 4.85, "highest_NQR_line_MHz": 2.42}, "K2": {"Vzz_1e21_V_per_m2": 1.19, "asymmetry": 0.0, "Vzz_axis": "along c", "isotope": "39K", "quadrupole_coupling_size_MHz": 1.74, "highest_NQR_line_MHz": 0.87}, "Sr": {"Vzz_1e21_V_per_m2": 8.86, "asymmetry": 0.0, "isotope": "87Sr", "quadrupole_coupling_size_MHz": 65.3, "highest_NQR_line_MHz": 10.9}, "Ge": {"Vzz_1e21_V_per_m2": 3.74, "asymmetry": 0.0, "isotope": "73Ge", "quadrupole_coupling_size_MHz": 17.7, "highest_NQR_line_MHz": 2.95}, "O": {"Vzz_1e21_V_per_m2": 8.24, "asymmetry": 0.44, "isotope": "17O", "quadrupole_coupling_size_MHz": 5.1, "highest_NQR_line_MHz": 1.48}}}, "ground_state": {"method": "r²SCAN", "program": "dft", "energy_above_hull_meV_per_atom": 58, "magnetic_order": "none"}, "run_times": {"this_property": ["r²SCAN single point with electric field gradients (8 atoms, 288 k-points): 17 s on 4 vCPUs (Intel Xeon)."]}}